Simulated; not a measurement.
{"formula": "Tl2Ni(H2P2O7)2·2H2O", "space_group": "P-1", "property": "refractive index and optical absorption", "method": {"name": "r²SCAN+U+rVV10 by independent particles, moved to HSE06's gap, without excitons, local fields, phonons or spin–orbit coupling", "program": "dft", "known_error": "We have no test on magnets, and in our tests on 54 other crystals with direct gaps over 1.2 eV, it missed the refractive index measured below the gap by 3% on average."}, "notes": ["In a magnet one shift for all transitions is crude, and those within an ion's own shell, which colour many such crystals, are missing. If p, d or f levels of Tl form a band edge, spin–orbit coupling mixes them, which can brighten a weak or forbidden transition, though not one that parity forbids, and can shrink the spread between polarisations.", "Spin–orbit coupling, which is left out, narrows the band gap by an estimated 0.16 eV, and may move the onsets by as much.", "The onsets share the error of HSE06's gap. In our tests on 44 magnetic insulators of 3d metals, HSE06 missed the measured gap, mostly an edge of absorption, by 0.7 eV on average, and was usually too wide.", "Coordinates of k are in the reciprocal axes of the conventional cell.", "The remaining notes are on the crystal's structure and ground state.", "In our tests on oxides of divalent Mn or Ni, the gap in r²SCAN with a U was mostly too narrow, by up to 1.8 eV.", "With spin–orbit coupling a gap in r²SCAN+U+rVV10 is usually too narrow, so it needn't be nearer the real one than the gap without.", "r²SCAN+U+rVV10 can choose the wrong magnetic order, or give one to a crystal that really has none."], "caution": "The crystal's structure or ground state is in some doubt; see the notes after the results.", "values": {"refractive_index_at_long_wavelengths": 1.67, "electronic_permittivity": 2.8, "refractive_index_at_589_nm": 1.69, "refractive_index_at_589_nm_by_polarisation": {"at 38° from a": 1.68, "at 45° from b": 1.68, "at 23° from c": 1.71}, "birefringence_at_long_wavelengths": 0.034, "birefringence_at_589_nm": 0.034, "abbe_number": 52, "onset_of_direct_absorption_at_1_per_μm_eV": 6.15, "onset_above_band_gap_eV": 0.35, "onset_of_direct_absorption_at_10_per_μm_eV": 6.61, "direct_absorption_at_589_nm_per_μm": 0, "efficiency_of_an_ideal_solar_cell_0.5_μm_thick_by_direct_absorption_percent": 0.0}, "structure": {"cell": {"a": 6.87, "b": 7.221, "c": 7.588, "alpha": 80.85, "beta": 70.3, "gamma": 85.49}, "sites": [["Tl", "2i", 0.4102, 0.7844, 0.1981], ["Ni", "1a", 0, 0, 0], ["H", "2i", 0.1117, 0.3312, 0.803], ["H", "2i", 0.1097, 0.1931, 0.6603], ["H", "2i", 0.2406, 0.4681, 0.0513], ["H", "2i", 0.4118, 0.2279, 0.4342], ["P", "2i", 0.1488, 0.2286, 0.2713], ["P", "2i", 0.2689, 0.7027, 0.7372], ["O", "2i", 0.0406, 0.2244, 0.7886], ["O", "2i", 0.0946, 0.7324, 0.6346], ["O", "2i", 0.1842, 0.1104, 0.1162], ["O", "2i", 0.2368, 0.51, 0.8527], ["O", "2i", 0.2238, 0.1455, 0.432], ["O", "2i", 0.2496, 0.4238, 0.184], ["O", "2i", 0.2627, 0.8629, 0.8436], ["O", "2i", 0.4651, 0.7058, 0.558]], "relaxed_in": "r²SCAN+U+rVV10 (U = 2.4 eV on Ni)", "starting_structure": "a calculated one from the Materials Project"}, "ground_state": {"method": "r²SCAN+U+rVV10", "program": "dft", "energy_above_hull_meV_per_atom": 0, "magnetic_order": "ferromagnetic", "kind_of_order_is_decided_in_this_method": false}, "notes_on_the_results": {"notes": ["Every transition is moved up by 1.01 eV, which makes the least direct gap 5.93 eV, as in HSE06. The band gap in HSE06 is 5.80 eV, and without phonons nothing is absorbed between the two.", "The transition across r²SCAN+U+rVV10's least direct gap, at the zone-boundary point k = (0.5, 0.5, 0.5), is forbidden or nearly so: its Kane energy 2|p|²/m is under 0.01 eV. The first transition at that point whose mean Kane energy is 1 eV or more lies 0.79 eV higher.", "Some polarisation reaches 1 per μm at 6.07 eV, and at 6.50 eV all of them do, a spread of 0.43 eV. The first polarisation lies at 48° from c and the last at 25° from a, 79° apart. In between, the strongest absorption falls back to 1.4 per μm, at 6.35 eV.", "Up to 13 eV, the mean ε₂, smoothed, has peaks of 2.8 at 8.5 eV and 2.5 at 12.1 eV.", "The remaining notes are on the crystal's structure and ground state.", "The crystal's strongest bonds, judged by their lengths, formed layers before its relaxation, and now form a three-dimensional network.", "The magnetic order is undecided, since the lowest states are too close to rank with confidence.", "The gap depends on the order: in r²SCAN+U+rVV10 and on the same k-points, another state, with opposed spins and no net moment, has a gap that is 0.06 eV wider."]}, "run_times": {"this_property": ["HSE06 single point with band energies (31 atoms, 18 k-points, bands at 7 k-points, spin-polarised): 58 s on 16 vCPUs (AMD EPYC).", "r²SCAN+U+rVV10 single point with independent-particle optics, 2 runs (31 atoms, 144 k-points, spin-polarised): 1.8 min (1 k-point for the optics, 59 empty bands) and 34 min (86 empty bands) on 16 vCPUs (AMD EPYC).", "Together these used 9.9 vCPU-hours."]}}